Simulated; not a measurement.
{"formula": "La2P4O13", "space_group": "C2/c", "property": "band gap", "method": {"name": "HSE06, without phonons or spin–orbit coupling, but for the values that name the coupling", "program": "dft"}, "caution": "The crystal's structure or ground state is in some doubt; see the notes after the results.", "values": {"band_gap_eV": 7.24, "gap_type": "direct", "valence_top_at": "Γ", "conduction_bottom_at": "Γ", "least_direct_gap_eV": 7.24, "band_gap_with_spin_orbit_eV": 7.2}, "structure": {"cell": {"a": 12.155, "b": 7.043, "c": 13.385, "beta": 105.49}, "sites": [["La", "8f", 0.1875, 0.0049, 0.0512], ["P", "8f", 0.0073, 0.3444, 0.8617], ["P", "8f", 0.2329, 0.487, 0.6591], ["O", "4e", 0, 0.7449, 0.25], ["O", "8f", 0.0008, 0.1784, 0.5685], ["O", "8f", 0.1003, 0.4778, 0.6573], ["O", "8f", 0.1073, 0.4726, 0.8947], ["O", "8f", 0.2001, 0.0088, 0.2296], ["O", "8f", 0.2421, 0.1804, 0.4034], ["O", "8f", 0.2449, 0.3356, 0.0977]], "relaxed_in": "r²SCAN", "starting_structure": "a calculated one from the Alexandria database"}, "ground_state": {"method": "r²SCAN", "program": "dft", "energy_above_hull_meV_per_atom": 10, "band_gap_eV": 5.47, "magnetic_order": "none"}, "notes_on_the_results": {"notes": ["The gap with spin–orbit coupling is HSE06's, less the 0.04 eV that the coupling takes from the gap in r²SCAN on this structure.", "The remaining notes are on the crystal's structure and ground state.", "Learned potentials relaxed some other structures of this formula and put them higher, and DFT didn't calculate them, so one may still be lower."], "on_the_method": {"known_error": "In our tests on 19 crystals other than halides to which it gave over 6 eV, HSE06 missed the measured gap, mostly an edge of absorption, by 0.65 eV on average, and was usually too narrow."}}, "run_times": {"this_property": ["HSE06 single point with band energies (38 atoms, 15 k-points, bands at 7 k-points): 34 s on 16 vCPUs (AMD EPYC).", "r²SCAN+SOC single point with band energies (38 atoms, 24 k-points, with a search for the band edges over many further k-points): 36 s on 16 vCPUs (AMD EPYC).", "Together these used 19 vCPU-minutes.", "Of these, the runs added for a study of the band edges with spin–orbit coupling (methods run: r²SCAN+SOC) used 9.6 vCPU-minutes.", "A calculation may also rest on runs that weren't added for it."]}}